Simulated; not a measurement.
{"formula": "Mg5In2Ga", "space_group": "I4/mmm", "property": "orbital make-up of the electronic states", "method": {"name": "r²SCAN, with Löwdin's projections of the states", "program": "our DFT code", "known_error": "In our tests on 61 crystals, our DFT code and VASP agreed within 0.05 eV on a centre and 1 point on a share nine times in ten, but another choice of orbitals often changes a share by 10 to 60% of itself, and typically moves a centre by 0.1 eV, or by 0.3 for an early metal's d and 0.7 for a metal's p."}, "notes": ["Our DFT code projects the states on free atoms' orbitals, made orthogonal by Löwdin's method, and our own script averages over energy, so counts and shares are approximate.", "A shell's centre is the mean energy of the middle 80% of its filled states, over all its element's atoms, and its marks are the means around their 10% and 90% points. Its count includes its share of the bonds, so a formally empty shell has one too.", "Energies are from the Fermi level, and states are counted down to −17 eV. A shell may have gaps between its marks, so its centre is a mean and needn't be a level. Weight in a distant band can pull a mark far out, and the centre too.", "Densities of states are of both spins, and are converged to about 5%, except beside narrow peaks and in dips. Those at the Fermi level are averaged over about 0.1 eV, so beside a steep edge they take in its tail.", "These states are calculated without spin–orbit coupling, which would split In 5p."], "caution": "Some of these results are doubtful; see the notes after them.", "structure": {"cell": {"a": 4.47, "c": 17.186}, "sites": [["Mg", "2a", 0, 0, 0], ["Mg", "8g", 0, 0.5, 0.1197], ["In", "4e", 0, 0, 0.2479], ["Ga", "2b", 0, 0, 0.5]], "relaxed_in": "r²SCAN", "starting_structure": "a calculated one from the Alexandria database"}, "values": {"filled_shells": {"In 5s": {"electrons_per_atom": 1.4, "centre_eV": -5.51, "lower_mark_eV": -8.6, "upper_mark_eV": -1.5}, "In 5p": {"electrons_per_atom": 2.8, "centre_eV": -3.12, "lower_mark_eV": -6.9, "upper_mark_eV": -0.7}, "Ga 4s": {"electrons_per_atom": 1.7, "centre_eV": -6.14, "lower_mark_eV": -7.9, "upper_mark_eV": -2.3}, "Ga 4p": {"electrons_per_atom": 3.5, "centre_eV": -2.47, "lower_mark_eV": -5.0, "upper_mark_eV": -0.6}}, "states_at_the_fermi_level_per_eV_per_atom": 0.33, "mean_states_per_eV_per_atom_in_ranges_from_the_fermi_level": {"−1.5 to 0 eV": 0.36, "−0.3 to 0 eV": 0.34, "0 to 0.3 eV": 0.38, "0 to 1.5 eV": 0.38}, "shares_at_the_fermi_level_percent": {"In 5p": 27, "Ga 4p": 18, "In 5s": 7, "Ga 4s": 2, "the rest": 47}, "states_at_the_fermi_level_per_eV_per_atom_of_its_element": {"In 5s": 0.089, "In 5p": 0.36, "Ga 4s": 0.056, "Ga 4p": 0.47}}, "ground_state": {"method": "r²SCAN", "program": "our DFT code", "energy_above_hull_meV_per_atom": 47, "magnetic_order": "none"}, "notes_on_the_results": {"notes": ["Within 1.5 eV of the Fermi level the density of states, per eV and atom and averaged over about 0.1 eV, is highest (0.42) at the upper end of that range. Within 1.5 eV of the Fermi level it is lowest (0.33) at the Fermi level.", "The rest of the states lies in shells that aren't named, such as most elements' outer s, or in no orbital, as between the atoms. At the Fermi level it is so large that the named shells are a poor description. Most metals' empty p shells aren't projected on, so their neighbours' counts and shares take in part of that weight."]}, "run_times": {"this_property": ["Our DFT code, r²SCAN single point with density of states (8 atoms, 8×8×8 k-mesh, 15×15×15 k-mesh for the density of states): 16 s on 16 vCPUs (AMD EPYC)."]}}